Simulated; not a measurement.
{"material": "amorphous SiO₂/largely crystalline HfO₂ with an oxide layer of 50% La and 50% Na", "family": "dipole layers between amorphous silica and largely crystalline hafnia", "design": {"dopant": "Na", "codopant": "La", "share": 50}, "added_cations_1e14_per_cm2": {"La": 3.63, "Na": 3.63}, "method": "Learned potentials made this structure. NEP89 quenched the two films, and PET-MAD relaxed them, and then, with every mass set to 25 u, melted the middle of the stack at 5000 K, held it at 3200 K for 4.5 ps, cooled it to 1400 K in 9 ps and then to 100 K, and relaxed it. r²SCAN at 500 eV (PAW, Γ point, dipole correction) then relaxed it for up to 12 steps, towards 0.12 eV/Å. Atoms tagged 0 stayed where the potentials put them, and those tagged 2 moved as one body. The undoped stacks' and crystalline oxides' values were calculated beforehand in the DFT code, with the same PAW files. A threshold shift is the vacuum step of a blank, which is the same stack with a layer of HfO₂, less this stack's.", "check_against_measurements": "This method missed its check: for six elements, differences between mean shifts were 0.32 V off, where 0.25 was allowed and predicting no change gives 0.44. That supports a large change's direction, and not its size. The other quantities are unchecked. No measured shift was compared for Na.", "limits": "There is no silicon channel, gate metal or fixed charge, and the layer was put at the interface by hand. The potentials have no explicit long-range electrostatics. PET-MAD's energies favour large dipoles more than r²SCAN's do, so it probably exaggerates differences between layers. The slab's free faces can set its gap. The melt's height is fixed by an assumed volume for each oxide, which the added thickness mostly repeats.", "note": "This is one small glass. Its step scatters from glass to glass by 0.6 to 1.2 V, depending on the layer, so only the mean of many is a prediction. A state's shares are as the DFT code divides it among the atoms, and another division would give other shares.", "zero_of_the_shifts": "The blank only adds HfO₂ to HfO₂, which should shift nothing, yet its vacuum step lies 0.26 ± 0.05 V from that of the stack with no layer, for an unknown cause. So the zero of these shifts is unsure by about that much, and those from the blank were mostly more negative than the measured ones.", "threshold_shift_of_all_cells_V": {"mean": -1.167, "standard_error": 0.083, "cells": 125, "mean_from_the_stack_with_no_layer": -0.897}, "r2SCAN": {"vacuum_step_hafnia_less_silica_eV": -0.058, "slab_gap_eV": 4.018, "highest_filled_state_shares": {"O": 0.87, "Si": 0.0, "Hf": 0.02, "La": 0.09, "Na": 0.01}, "lowest_empty_state_shares": {"O": 0.66, "Si": 0.31, "Hf": 0.01, "La": 0.02, "Na": 0.01}, "threshold_shift_V": -1.733, "largest_force_left_eV_per_angstrom": 0.279, "dopants": {"La": {"effective_coordination_number": 5.64, "oxygen_bond_angstrom": 2.458, "share_of_its_oxygens_on_Si": 0.26, "share_of_its_oxygens_on_Hf": 0.74}, "Na": {"effective_coordination_number": 4.57, "oxygen_bond_angstrom": 2.386, "share_of_its_oxygens_on_Si": 0.62, "share_of_its_oxygens_on_Hf": 0.31}}, "Si_O_Si_bridges": 45, "oxygens_on_one_Si": 6, "O_O_bonds": 0}, "structure_from_the_learned_potentials": {"cell_angstrom": [10.5, 10.5, 29.0], "elements": "O O Si O Si O Si O O O O Si O Si O O Si O O O O O O Si O O O O Si O O O Si Si Si O O Si O O Si O Si O O Si Si O O Si O Si Si O Si Si O O O O O O O O O O O Si O O Si Si Hf O O Hf O Hf Hf O O O O O O Hf O Hf O O O O O Hf Hf O Hf Hf O O Hf Hf O O Hf Hf Hf O O Hf O Hf O O O O O O Hf Hf O O O Hf O Hf O O O O O O O O O O O O Hf O O O Hf Hf La Na Na La O Na La O O O La Na O O O O", "tags": "1110001100010010101011111100111101111010010011000101000010111001101101012222221122122222112122221221112112112121112222121212112111211111211211211111111111111111", "positions_angstrom": [[8.003, 3.02, 10.622], [2.797, 5.757, 9.937], [9.506, 6.868, 10.154], [10.055, 2.446, 9.129], [4.059, 4.326, 6.179], [10.076, 6.903, 7.97], [2.977, 6.183, 11.485], [6.974, 1.267, 12.257], [9.13, 8.247, 6.092], [6.52, 6.773, 7.933], [8.006, 0.011, 6.024], [4.209, 8.798, 10.751], [5.602, 4.932, 6.113], [1.937, 6.441, 5.871], [0.609, 7.388, 9.916], [5.473, 0.71, 6.761], [5.296, 4.448, 11.223], [7.048, 4.171, 8.165], [9.755, 7.809, 14.246], [9.766, 10.467, 7.877], [8.829, 0.553, 10.4], [5.548, 8.083, 10.096], [3.417, 9.662, 9.628], [2.983, 0.746, 9.613], [4.437, 3.792, 10.026], [9.427, 7.037, 11.748], [3.003, 5.303, 5.333], [2.064, 6.485, 7.496], [8.367, 1.652, 11.531], [5.627, 3.5, 12.436], [1.888, 3.464, 9.197], [4.463, 5.654, 11.945], [3.913, 1.186, 6.605], [9.203, 6.625, 13.303], [7.758, 4.342, 9.707], [3.804, 1.326, 10.923], [1.918, 5.509, 12.491], [9.46, 9.825, 6.387], [6.603, 5.159, 10.567], [7.665, 1.368, 8.218], [1.809, 9.397, 6.128], [8.204, 7.797, 9.732], [6.841, 5.403, 7.11], [6.835, 9.361, 8.137], [7.649, 6.392, 13.634], [0.855, 2.622, 10.071], [6.793, 7.977, 8.992], [0.389, 10.054, 5.603], [3.007, 0.001, 5.896], [3.829, 0.569, 12.406], [3.948, 2.685, 5.886], [3.18, 4.38, 9.185], [1.074, 7.456, 8.331], [0.328, 6.162, 5.566], [9.141, 1.09, 8.893], [9.542, 6.713, 6.444], [4.665, 9.685, 12.028], [3.537, 4.511, 7.659], [2.389, 0.282, 13.065], [4.695, 1.374, 13.509], [9.069, 5.317, 9.748], [3.166, 1.264, 8.051], [1.465, 8.93, 7.691], [0.643, 3.446, 11.452], [3.148, 7.774, 11.438], [2.218, 7.992, 5.366], [9.495, 1.682, 12.676], [6.107, 2.181, 13.293], [8.254, 5.712, 6.33], [1.46, 1.095, 10.101], [6.946, 0.243, 7.267], [0.804, 4.319, 12.861], [10.013, 8.784, 23.23], [3.009, 2.286, 21.661], [8.258, 4.69, 23.657], [8.262, 0.876, 22.142], [10.008, 2.288, 21.658], [4.76, 0.876, 22.145], [4.792, 5.113, 18.082], [8.274, 1.174, 19.859], [3.01, 7.534, 21.645], [1.261, 9.928, 23.662], [3.187, 6.468, 17.884], [8.264, 9.932, 23.663], [10.012, 5.007, 21.842], [6.512, 8.785, 23.234], [6.51, 10.261, 21.852], [1.263, 6.122, 22.125], [8.427, 9.486, 16.185], [8.299, 3.748, 19.738], [4.758, 9.932, 23.667], [5.093, 9.493, 16.462], [10.016, 7.534, 21.642], [3.012, 3.54, 23.243], [6.511, 3.543, 23.238], [8.259, 2.246, 23.614], [3.0, 2.353, 19.55], [10.01, 3.54, 23.24], [10.013, 10.261, 21.846], [6.265, 6.608, 17.854], [4.798, 10.265, 18.268], [8.31, 5.286, 18.087], [4.762, 2.244, 23.618], [1.218, 6.872, 15.826], [6.347, 7.645, 19.575], [1.261, 0.875, 22.14], [10.016, 2.632, 19.339], [10.24, 6.587, 17.95], [1.261, 7.486, 23.6], [10.251, 7.627, 19.617], [1.262, 4.684, 23.658], [10.053, 7.965, 16.254], [3.06, 1.105, 17.974], [2.938, 9.121, 17.97], [6.511, 5.008, 21.837], [8.264, 7.492, 23.596], [6.506, 2.287, 21.658], [3.013, 5.004, 21.844], [2.982, 7.66, 19.502], [8.262, 6.125, 22.123], [4.71, 6.947, 14.996], [4.763, 4.689, 23.658], [8.262, 6.63, 19.832], [3.011, 8.783, 23.233], [1.227, 1.12, 19.973], [8.272, 0.055, 17.878], [1.257, 2.241, 23.615], [4.824, 1.116, 20.008], [6.928, 9.298, 18.682], [6.466, 1.241, 17.876], [6.513, 7.537, 21.644], [4.641, 3.594, 19.426], [1.328, 6.386, 20.05], [4.682, 8.836, 19.725], [10.07, 1.222, 17.847], [8.441, 6.352, 16.335], [4.765, 7.491, 23.596], [6.631, 4.058, 17.844], [6.593, 2.565, 19.459], [3.011, 10.259, 21.849], [9.732, 3.939, 17.659], [9.792, 9.168, 18.369], [4.762, 6.123, 22.123], [1.218, 10.314, 18.251], [3.096, 8.249, 15.756], [5.296, 2.378, 16.286], [8.125, 4.393, 14.839], [6.687, 7.788, 15.625], [1.245, 3.306, 14.033], [6.507, 7.087, 11.965], [1.406, 4.945, 17.099], [4.742, 6.297, 19.997], [9.98, 5.131, 13.385], [1.434, 3.539, 19.121], [0.572, 1.057, 14.119], [4.31, 4.83, 14.442], [0.88, 9.682, 16.231], [3.777, 4.169, 16.686], [1.324, 8.919, 19.774], [6.724, 2.688, 14.635]]}, "structure_after_r2SCAN": {"cell_angstrom": [10.5, 10.5, 29.0], "elements": "O O Si O Si O Si O O O O Si O Si O O Si O O O O O O Si O O O O Si O O O Si Si Si O O Si O O Si O Si O O Si Si O O Si O Si Si O Si Si O O O O O O O O O O O Si O O Si Si Hf O O Hf O Hf Hf O O O O O O Hf O Hf O O O O O Hf Hf O Hf Hf O O Hf Hf O O Hf Hf Hf O O Hf O Hf O O O O O O Hf Hf O O O Hf O Hf O O O O O O O O O O O O Hf O O O Hf Hf La Na Na La O Na La O O O La Na O O O O", "tags": "1110001100010010101011111100111101111010010011000101000010111001101101012222221122122222112122221221112112112121112222121212112111211111211211211111111111111111", "positions_angstrom": [[8.041, 3.007, 10.603], [2.851, 5.769, 9.905], [9.514, 6.808, 10.05], [10.055, 2.446, 9.129], [4.059, 4.326, 6.179], [10.076, 6.903, 7.97], [3.066, 6.158, 11.464], [6.99, 1.185, 12.127], [9.13, 8.247, 6.092], [6.52, 6.773, 7.933], [8.006, 0.011, 6.024], [4.238, 8.794, 10.757], [5.602, 4.932, 6.113], [1.937, 6.441, 5.871], [0.62, 7.38, 9.901], [5.473, 0.71, 6.761], [5.37, 4.452, 11.13], [7.048, 4.171, 8.165], [9.964, 7.76, 13.944], [9.766, 10.467, 7.877], [8.886, 0.538, 10.392], [5.571, 8.07, 10.108], [3.448, 9.644, 9.618], [2.98, 0.716, 9.598], [4.48, 3.782, 9.969], [9.386, 6.816, 11.638], [3.003, 5.303, 5.333], [2.064, 6.485, 7.496], [8.427, 1.639, 11.526], [5.722, 3.485, 12.311], [1.911, 3.439, 9.187], [4.573, 5.664, 11.865], [3.913, 1.186, 6.605], [9.354, 6.449, 13.205], [7.806, 4.315, 9.675], [3.761, 1.346, 10.904], [2.041, 5.415, 12.431], [9.46, 9.825, 6.387], [6.682, 5.178, 10.518], [7.665, 1.368, 8.218], [1.809, 9.397, 6.128], [8.231, 7.783, 9.675], [6.841, 5.403, 7.11], [6.835, 9.361, 8.137], [7.848, 6.147, 13.659], [0.882, 2.573, 10.048], [6.793, 7.977, 8.992], [0.389, 10.054, 5.603], [3.007, 0.001, 5.896], [3.836, 0.601, 12.382], [3.948, 2.685, 5.886], [3.194, 4.366, 9.183], [1.074, 7.456, 8.331], [0.328, 6.162, 5.566], [9.141, 1.09, 8.893], [9.542, 6.713, 6.444], [4.695, 9.725, 11.996], [3.537, 4.511, 7.659], [2.49, 0.181, 13.131], [4.76, 1.411, 13.437], [9.122, 5.261, 9.594], [3.166, 1.264, 8.051], [1.465, 8.93, 7.691], [0.755, 3.346, 11.455], [3.195, 7.762, 11.467], [2.218, 7.992, 5.366], [9.501, 1.733, 12.695], [6.191, 2.163, 13.149], [8.254, 5.712, 6.33], [1.443, 1.03, 10.03], [6.946, 0.243, 7.267], [0.995, 4.198, 12.847], [10.815, 8.825, 22.663], [3.811, 2.328, 21.094], [9.06, 4.732, 23.09], [9.064, 0.917, 21.574], [10.809, 2.33, 21.091], [5.562, 0.917, 21.578], [5.504, 5.166, 17.534], [9.098, 1.197, 19.292], [3.812, 7.575, 21.078], [2.063, 9.969, 23.095], [3.831, 6.357, 17.441], [9.066, 9.974, 23.096], [10.813, 5.048, 21.275], [7.314, 8.826, 22.667], [7.312, 10.302, 21.285], [2.065, 6.163, 21.558], [9.29, 10.007, 15.524], [9.157, 3.765, 19.203], [5.56, 9.973, 23.1], [5.753, 9.853, 15.832], [10.818, 7.576, 21.075], [3.814, 3.581, 22.676], [7.312, 3.584, 22.671], [9.061, 2.288, 23.047], [3.774, 2.408, 19.009], [10.811, 3.582, 22.673], [10.814, 10.302, 21.279], [6.729, 6.786, 17.207], [5.568, 10.297, 17.752], [9.181, 5.283, 17.604], [5.564, 2.286, 23.051], [1.949, 7.059, 15.159], [7.099, 7.666, 18.968], [2.063, 0.916, 21.573], [10.863, 2.662, 18.763], [11.177, 6.565, 17.399], [2.063, 7.527, 23.033], [11.036, 7.631, 19.053], [2.063, 4.726, 23.091], [10.806, 7.945, 15.793], [3.817, 1.142, 17.427], [3.738, 9.124, 17.378], [7.313, 5.049, 21.27], [9.066, 7.533, 23.029], [7.308, 2.328, 21.091], [3.815, 5.046, 21.277], [3.748, 7.668, 18.933], [9.064, 6.166, 21.556], [5.429, 7.452, 14.247], [5.564, 4.73, 23.092], [9.041, 6.672, 19.252], [3.813, 8.824, 22.666], [2.005, 1.173, 19.408], [9.04, 0.148, 17.397], [2.059, 2.283, 23.048], [5.595, 1.149, 19.437], [7.63, 9.277, 17.886], [7.253, 1.339, 17.369], [7.315, 7.579, 21.077], [5.421, 3.61, 18.85], [2.112, 6.438, 19.534], [5.473, 8.864, 19.18], [10.894, 1.259, 17.244], [9.127, 6.627, 16.119], [5.567, 7.532, 23.029], [7.448, 4.221, 17.364], [7.373, 2.653, 18.903], [3.813, 10.3, 21.282], [10.505, 3.933, 17.027], [10.466, 9.141, 17.797], [5.564, 6.165, 21.556], [2.043, 10.341, 17.716], [3.765, 8.707, 14.91], [5.328, 2.1, 15.845], [8.61, 3.983, 14.738], [7.375, 8.11, 15.27], [1.454, 3.269, 14.063], [6.512, 7.132, 12.142], [2.222, 4.945, 16.313], [5.552, 6.323, 19.448], [10.178, 5.019, 13.355], [2.236, 3.574, 18.476], [0.523, 0.914, 14.306], [5.688, 5.101, 14.186], [1.585, 9.732, 15.77], [4.55, 4.254, 16.077], [2.084, 8.951, 19.188], [6.891, 2.694, 14.432]]}, "run_times": ["melt and quench of 2 cells with the learned potential PET-MAD, 64 runs (160 atoms): 2,275 to 6,032 s each on 4 vCPUs (AMD EPYC, Intel Xeon).", "r²SCAN relaxation, 125 runs (160 atoms): 146 to 963 s each on 16 vCPUs (AMD EPYC, Intel Xeon).", "HSE06 single point, 4 runs (160 atoms): 442 to 851 s each on 16 vCPUs (AMD EPYC, Intel Xeon)."]}